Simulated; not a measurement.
{"formula": "Sc3MgO", "space_group": "Pm-3m", "property": "vacancy", "of": {"defect": "Sc vacancy", "charge": 0}, "method": {"name": "r²SCAN supercell, relaxed in a fixed cell", "program": "dft", "known_error": "In 25 pure metals the vacancy's energy was 0.3 eV from the measured one on average and up to 1.1 eV off; no alloy or metallic compound was checked, and of magnetic compounds only two oxides, whose O vacancies were 0.3 and 0.9 eV too high."}, "notes": ["It is in a supercell of 50 atoms that repeats every 10.0 Å.", "In the compound the chemical potential of Sc is at most its element's, and wherever it is lower, the vacancy costs less by as much."], "structure": {"cell": {"a": 4.479}, "sites": [["Sc", "3c", 0, 0.5, 0.5], ["Mg", "1a", 0, 0, 0], ["O", "1b", 0.5, 0.5, 0.5]], "relaxed_in": "r²SCAN", "starting_structure": "a calculated one, made by putting other elements into a structure from the Materials Project or the Crystallography Open Database and relaxing it with the learned potential PET-OMat"}, "values": {"formation_energy_with_its_atom_put_in_its_element_eV": 1.57, "the_same_with_no_atom_moved_eV": 1.86, "element_as": "hcp Sc (space group P6_3/mmc, ferromagnetic in r²SCAN, unlike the real metal; the moments lower that metal by about 40 meV per Sc atom)", "change_of_net_moment_muB": 0.0}, "ground_state": {"method": "r²SCAN", "program": "dft", "energy_above_hull_meV_per_atom": 0, "magnetic_order": "none"}, "notes_on_the_results": {"notes": ["Relaxing moves the nearest atoms: 2 O by 0.16 Å outwards.", "A learned potential (PET-OMat) gave DFT its first guess, and found no other low minimum by pushing the atoms around this vacancy."]}, "run_times": {"this_property": ["The learned potential PET-OMat, relaxations of a supercell with a vacancy (49 atoms, 1 defect position): 23 s on 16 vCPUs (AMD EPYC).", "r²SCAN relaxation in a fixed cell, 2 runs (3×3×3 k-mesh, 4 steps): 62 s (49 atoms) and 67 s (50 atoms) on 16 vCPUs (Intel Xeon).", "r²SCAN single point, 4 runs (49 atoms): from 40 s (3×3×3 k-mesh) to 3.0 min (180 k-points) on 16 vCPUs (Intel Xeon), summing to 6.6 min.", "r²SCAN single point, 2 runs (5 atoms): 15 s (270 k-points) and 65 s (1,800 k-points) on 4 vCPUs (Intel Xeon).", "Together these used 2.5 vCPU-hours.", "Its runs, timed or not, include those on the perfect crystal, but not any shared ones behind its element's energy."]}}